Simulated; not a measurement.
{"formula": "Rb4CuAgAs2", "space_group": "C2/m", "property": "band gap under pressure", "method": {"name": "r²SCAN+rVV10, from cells of slightly less and more volume with the shape and atoms relaxed, at 0 K", "program": "dft", "known_error": "In our tests of r²SCAN on nine mostly stiff crystals without moments, the gap's dE/d ln V was on average 1.0 eV from the measured one and its dE/dP 7 meV per GPa, though a soft crystal's error per GPa can be many times that."}, "notes": ["The remaining notes are on the crystal's structure and ground state.", "The gap in r²SCAN+rVV10 is typically 20 to 30% too narrow, by our tests."], "caution": "Some of these results are doubtful; see the notes after them.", "values": {"gap_slope_with_pressure_meV_per_GPa": null, "gap_slope_with_log_volume_eV": null, "least_direct_gap_slope_with_log_volume_eV": null, "hydrostatic_bulk_modulus_GPa": 22.2}, "structure": {"cell": {"a": 7.852, "b": 10.428, "c": 6.079, "beta": 91.76}, "sites": [["Rb", "8j", 0.144, 0.3305, 0.251], ["Cu", "2a", 0, 0, 0], ["Ag", "2c", 0, 0, 0.5], ["As", "4i", 0.2406, 0, 0.2333]], "relaxed_in": "r²SCAN+rVV10", "starting_structure": "a calculated one from the Open Quantum Materials Database"}, "ground_state": {"method": "r²SCAN+rVV10", "program": "dft", "energy_above_hull_meV_per_atom": 1, "band_gap_eV": 1.39, "magnetic_order": "none"}, "notes_on_the_results": {"notes": ["With 2% less and more volume (steps of 0.02 in ln V), and the shape and atoms relaxed, the pressure changes by +0.47 and −0.42 GPa, which is a bulk modulus of 22.2 GPa. Each 1% of volume changes a by 0.19%, b by 0.34% and c by 0.47%, and the angles too.", "The r²SCAN+rVV10 gap changes by −20 meV when squeezed and by −40 meV when stretched. Those make no single slope. The squeezed side alone gives a dE/d ln V of 1.01 eV and the stretched side −2.00, and neither counts as a result.", "The least direct gap changes by −20 meV when squeezed and by −40 meV when stretched. Those make no single slope. The squeezed side alone gives a dE/d ln V of 1.01 eV and the stretched side −2.00, and neither counts as a result."]}, "run_times": {"this_property": ["r²SCAN+rVV10 relaxation in a fixed cell, 7 runs (8 atoms, 150 k-points): from 8 s (3 steps) to 24 s (4 steps) on 16 vCPUs, summing to 91 s.", "r²SCAN+rVV10 single point with band energies, 3 runs (8 atoms, 36 k-points, bands at 44 k-points): 11 s each on 4 vCPUs (Intel Xeon), summing to 33 s.", "Together these used 26 vCPU-minutes."]}}